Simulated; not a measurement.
{"series": "H in the O vacancy + H on a nearby anion → the vacancy + H₂, in a cell of charge +2, at the vacancy that O71 leaves in a stack of amorphous HfO₂ on amorphous SiO₂, and in stacks of the same bonding, by the share of Zr among Hf and Zr", "what_changes": "the share of Zr among Hf and Zr", "about": "These values are gathered from the members' own records, and the series may have further members that aren't given here. A pair of members is compared in the methods that have both. The methods disagree on it if two put it in opposite orders, each by more than any stated margin, and it's otherwise too close to tell if one is within that margin. Signs are counted likewise. A percentage is null where the mean size is within the margin. Agreement between methods doesn't show that they're right.", "quantities": [{"quantity": "the barrier from the start, in eV", "methods_and_checks": ["Plane-wave PAW DFT, with waves that fade out about a cutoff of 510 eV and end at 561, the one k-point (¼, ¼, ¼) and 0.01 eV of Gaussian smearing. A learned potential proposed each route, and r²SCAN and HSE06 each relaxed its ends and its elastic band, unless a member's note says otherwise. The other hybrids are single points on HSE06's path, and the other functionals on r²SCAN's. Each member has its own lowest route, so the partner atoms can differ, as well as what the series changes. A route has a start and an end. Each is this route's own local minimum, with the reactants or the products side by side, and their lowest form can lie well under it. Against 10 measured activation energies of H₂'s reaction with dangling bonds and of the H's loss, with zero-point terms, HSE06 was 0.35 eV off on average (16% of their size). That missed our marks, but beat predicting no change between like cases. The others' mean misses were: HISS 0.36 eV (17%), r²SCAN 0.39 eV (18%). At the Si and Ge of a channel, its barriers counted from H₂ in the gas were on average 0.33 eV too low (21%), and its energies to free an H atom 0.48 eV too high (18%). Some of the measured barriers count from H₂ dissolved in the oxide, which could move that first error by 0.1 eV (6%) either way. Those are all in Si, SiGe, SiC or SiO₂, and no other material's, passivant's or step's energy was checked."], "members": [{"member": "0%: a vacancy of O, with amorphous HfO₂", "note": "In HSE06 and r²SCAN an atom over 5 Å away moves by over 0.4 Å between the ends, so the energies may include a change in the stack itself. The two paths differ in whether Hf14–O171 changes, so some of the functionals' spread may come from that.", "HSE06": 2.03, "HISS": 2.19, "r²SCAN": 2.0}, {"member": "50%: a vacancy of O, with amorphous Hf₀.₅Zr₀.₅O₂", "note": "In HSE06 and r²SCAN an atom over 5 Å away moves by over 0.4 Å between the ends, so the energies may include a change in the stack itself. In r²SCAN the path passes a well of at least 0.75 eV, so it is more than one step, and only one of its tops was climbed.", "HSE06": 2.03, "HISS": 2.2, "r²SCAN": 2.03}, {"member": "100%: a vacancy of O, with amorphous ZrO₂", "note": "In r²SCAN another route's start, with the reactants placed otherwise, lies 0.41 eV under this one's, so the barrier from there is that much higher. The two paths differ in whether Zr11–O69 and Zr14–O171 change, so some of the functionals' spread may come from that.", "HSE06": 1.71, "HISS": 1.97, "r²SCAN": 1.69}], "agreement": {"margin": 0.05, "all methods": {"on_each_member's_sign": {"agree": 3, "disagree": 0}, "on_each_pair's_order": {"agree": 2, "disagree": 0, "too_close_to_tell": 1}}, "HISS against HSE06": {"on_each_member's_sign": {"agree": 3, "disagree": 0}, "on_each_pair's_order": {"agree": 2, "disagree": 0, "too_close_to_tell": 1}, "mean_difference": 0.197, "mean_absolute_difference_as_percent_of_the_mean_size": 10.2, "mean_absolute_difference_in_changes_between_members_as_percent_of_their_mean_size": 31.2}, "r²SCAN against HSE06": {"on_each_member's_sign": {"agree": 3, "disagree": 0}, "on_each_pair's_order": {"agree": 2, "disagree": 0, "too_close_to_tell": 1}, "mean_difference": -0.0167, "mean_absolute_difference_as_percent_of_the_mean_size": 0.9, "mean_absolute_difference_in_changes_between_members_as_percent_of_their_mean_size": 9.4}}}, {"quantity": "the reverse barrier, in eV", "methods_and_checks": ["Plane-wave PAW DFT, with waves that fade out about a cutoff of 510 eV and end at 561, the one k-point (¼, ¼, ¼) and 0.01 eV of Gaussian smearing. A learned potential proposed each route, and r²SCAN and HSE06 each relaxed its ends and its elastic band, unless a member's note says otherwise. The other hybrids are single points on HSE06's path, and the other functionals on r²SCAN's. Each member has its own lowest route, so the partner atoms can differ, as well as what the series changes. A route has a start and an end. Each is this route's own local minimum, with the reactants or the products side by side, and their lowest form can lie well under it. Against 10 measured activation energies of H₂'s reaction with dangling bonds and of the H's loss, with zero-point terms, HSE06 was 0.35 eV off on average (16% of their size). That missed our marks, but beat predicting no change between like cases. The others' mean misses were: HISS 0.36 eV (17%), r²SCAN 0.39 eV (18%). At the Si and Ge of a channel, its barriers counted from H₂ in the gas were on average 0.33 eV too low (21%), and its energies to free an H atom 0.48 eV too high (18%). Some of the measured barriers count from H₂ dissolved in the oxide, which could move that first error by 0.1 eV (6%) either way. Those are all in Si, SiGe, SiC or SiO₂, and no other material's, passivant's or step's energy was checked."], "members": [{"member": "0%: a vacancy of O, with amorphous HfO₂", "note": "In HSE06 and r²SCAN an atom over 5 Å away moves by over 0.4 Å between the ends, so the energies may include a change in the stack itself. The two paths differ in whether Hf14–O171 changes, so some of the functionals' spread may come from that.", "HSE06": 1.65, "HISS": 1.72, "r²SCAN": 1.64}, {"member": "50%: a vacancy of O, with amorphous Hf₀.₅Zr₀.₅O₂", "note": "In HSE06 and r²SCAN an atom over 5 Å away moves by over 0.4 Å between the ends, so the energies may include a change in the stack itself. In r²SCAN the path passes a well of at least 0.75 eV, so it is more than one step, and only one of its tops was climbed.", "HSE06": 1.67, "HISS": 1.73, "r²SCAN": 1.7}, {"member": "100%: a vacancy of O, with amorphous ZrO₂", "note": "In r²SCAN another route's start, with the reactants placed otherwise, lies 0.41 eV under this one's, so the barrier from there is that much higher. The two paths differ in whether Zr11–O69 and Zr14–O171 change, so some of the functionals' spread may come from that.", "HSE06": 1.59, "HISS": 1.73, "r²SCAN": 1.63}], "agreement": {"margin": 0.05, "all methods": {"on_each_member's_sign": {"agree": 3, "disagree": 0}, "on_each_pair's_order": {"agree": 0, "disagree": 0, "too_close_to_tell": 3}}, "HISS against HSE06": {"on_each_member's_sign": {"agree": 3, "disagree": 0}, "on_each_pair's_order": {"agree": 0, "disagree": 0, "too_close_to_tell": 3}, "mean_difference": 0.09, "mean_absolute_difference_as_percent_of_the_mean_size": 5.5, "mean_absolute_difference_in_changes_between_members_as_percent_of_their_mean_size": 100.0}, "r²SCAN against HSE06": {"on_each_member's_sign": {"agree": 3, "disagree": 0}, "on_each_pair's_order": {"agree": 1, "disagree": 0, "too_close_to_tell": 2}, "mean_difference": 0.02, "mean_absolute_difference_as_percent_of_the_mean_size": 1.6, "mean_absolute_difference_in_changes_between_members_as_percent_of_their_mean_size": 62.5}}}, {"quantity": "the reaction energy, in eV", "methods_and_checks": ["Plane-wave PAW DFT, with waves that fade out about a cutoff of 510 eV and end at 561, the one k-point (¼, ¼, ¼) and 0.01 eV of Gaussian smearing. A learned potential proposed each route, and r²SCAN and HSE06 each relaxed its ends and its elastic band, unless a member's note says otherwise. The other hybrids are single points on HSE06's path, and the other functionals on r²SCAN's. Each member has its own lowest route, so the partner atoms can differ, as well as what the series changes. A route has a start and an end. Each is this route's own local minimum, with the reactants or the products side by side, and their lowest form can lie well under it. Against 10 measured activation energies of H₂'s reaction with dangling bonds and of the H's loss, with zero-point terms, HSE06 was 0.35 eV off on average (16% of their size). That missed our marks, but beat predicting no change between like cases. The others' mean misses were: HISS 0.36 eV (17%), r²SCAN 0.39 eV (18%). At the Si and Ge of a channel, its barriers counted from H₂ in the gas were on average 0.33 eV too low (21%), and its energies to free an H atom 0.48 eV too high (18%). Some of the measured barriers count from H₂ dissolved in the oxide, which could move that first error by 0.1 eV (6%) either way. Those are all in Si, SiGe, SiC or SiO₂, and no other material's, passivant's or step's energy was checked."], "members": [{"member": "0%: a vacancy of O, with amorphous HfO₂", "note": "In HSE06 and r²SCAN an atom over 5 Å away moves by over 0.4 Å between the ends, so the energies may include a change in the stack itself. The two paths differ in whether Hf14–O171 changes, so some of the functionals' spread may come from that.", "HSE06": 0.39, "HISS": 0.48, "r²SCAN": 0.37}, {"member": "50%: a vacancy of O, with amorphous Hf₀.₅Zr₀.₅O₂", "note": "In HSE06 and r²SCAN an atom over 5 Å away moves by over 0.4 Å between the ends, so the energies may include a change in the stack itself. In r²SCAN the path passes a well of at least 0.75 eV, so it is more than one step, and only one of its tops was climbed.", "HSE06": 0.36, "HISS": 0.46, "r²SCAN": 0.33}, {"member": "100%: a vacancy of O, with amorphous ZrO₂", "note": "In r²SCAN another route's start, with the reactants placed otherwise, lies 0.41 eV under this one's, so the barrier from there is that much higher. The two paths differ in whether Zr11–O69 and Zr14–O171 change, so some of the functionals' spread may come from that.", "HSE06": 0.12, "HISS": 0.23, "r²SCAN": 0.06}], "agreement": {"margin": 0.05, "all methods": {"on_each_member's_sign": {"agree": 3, "disagree": 0}, "on_each_pair's_order": {"agree": 2, "disagree": 0, "too_close_to_tell": 1}}, "HISS against HSE06": {"on_each_member's_sign": {"agree": 3, "disagree": 0}, "on_each_pair's_order": {"agree": 2, "disagree": 0, "too_close_to_tell": 1}, "mean_difference": 0.1, "mean_absolute_difference_as_percent_of_the_mean_size": 34.5, "mean_absolute_difference_in_changes_between_members_as_percent_of_their_mean_size": 7.4}, "r²SCAN against HSE06": {"on_each_member's_sign": {"agree": 3, "disagree": 0}, "on_each_pair's_order": {"agree": 2, "disagree": 0, "too_close_to_tell": 1}, "mean_difference": -0.0367, "mean_absolute_difference_as_percent_of_the_mean_size": 12.6, "mean_absolute_difference_in_changes_between_members_as_percent_of_their_mean_size": 14.8}}}]}